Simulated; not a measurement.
{"formula": "Sr3AlSb3", "space_group": "Cmce", "property": "surface energy and band edges", "of": {"face": "(0 0 1)", "termination": "Sr, with 2 Sr at 0.23 Å beneath it as cut"}, "method": {"name": "r²SCAN+rVV10 on a slab, with HSE06 for the band edges that are marked so", "program": "dft", "known_error": "In our tests on ten faces, ionisation energies were on average 0.4 eV off in HSE06 and 0.8 in r²SCAN, and up to 1.1 and 1.7 too low (MgO), and seven faces' affinities 0.3 and 0.4 eV off on average, and up to 0.9 and 1.2; the surface energy is untested."}, "notes": ["The cut breaks 8.5 Sr–Sb (3.33 to 3.37 Å) bonds per nm², for the two new faces together.", "The slab is bare and stoichiometric. A learned potential (PET-OMat) chose its cut and starting positions, from which r²SCAN+rVV10 relaxed it, with its middle held. A reconstruction may have been missed.", "The remaining notes are on the crystal's structure and ground state.", "Without spin–orbit coupling, a narrow gap in r²SCAN+rVV10 of a compound of Sb, Te, Hg or Tl can be too wide as well as too narrow.", "With spin–orbit coupling a gap in r²SCAN+rVV10 is usually too narrow, so it needn't be nearer the real one than the gap without."], "caution": "The crystal's structure or ground state is in some doubt; see the notes after the results.", "values": {"surface_energy_J_per_m2": 0.47, "ionisation_energy_eV": 3.64, "electron_affinity_eV": 2.84, "ionisation_energy_hse06_eV": 3.74, "electron_affinity_hse06_eV": 2.71, "gap_at_face_eV": 0.8, "tensile_surface_stress_averaged_over_directions_N_per_m": 0.6, "outer_atoms_move_out_from_slab_middle_A": {"Sr": -0.01}}, "structure": {"cell": {"a": 20.419, "b": 6.906, "c": 13.525}, "sites": [["Sr", "8f", 0, 0.1888, 0.1466], ["Sr", "16g", 0.1758, 0.1968, 0.8702], ["Al", "8d", 0.4138, 0, 0], ["Sb", "8f", 0, 0.2126, 0.3929], ["Sb", "16g", 0.1605, 0.2114, 0.6223]], "relaxed_in": "r²SCAN+rVV10", "starting_structure": "a calculated one from the Materials Project", "slab": {"atoms": 56, "thickness_A": 27.1, "surface_cell": {"a": 6.91, "b": 10.78, "gamma": 71.3}}}, "ground_state": {"method": "r²SCAN+rVV10", "program": "dft", "energy_above_hull_meV_per_atom": 0, "magnetic_order": "none"}, "notes_on_the_results": {"notes": ["The values leave out spin–orbit coupling, which takes the crystal's gap from 0.80 to 0.62 eV, and can move both band edges.", "The remaining notes are on the crystal's structure and ground state.", "The ground state's band edges weren't searched for again with spin–orbit coupling, so its gap with that may be too wide."]}, "run_times": {"this_property": ["The learned potential PET-OMat, first guess at the structure, which DFT may not use (28 atoms): 10 s on 4 vCPUs (AMD EPYC).", "The learned potential PET-OMat, screening and relaxations of candidate slabs, 4 runs: from 31 s (at most 128 atoms, 1 face) to 6.0 min (at most 128 atoms, 13 faces) on 16 vCPUs (AMD EPYC), summing to 10 min.", "r²SCAN+rVV10 relaxation in a fixed cell, 2 runs (28 atoms, cell with vacuum): 24 s (8 k-points, 5 steps) and 35 s (16 k-points, 4 steps) on 16 vCPUs (AMD EPYC).", "r²SCAN+rVV10 single point, 4 runs (28 atoms): from 34 s (45 k-points) to 2.9 min (15 k-points, cell with vacuum) on 4 vCPUs, summing to 5.9 min.", "r²SCAN+rVV10 relaxation in a fixed cell, 4 runs (cell with vacuum): from 55 s (56 atoms, 8 k-points, 4 steps) to 6.3 min (84 atoms, 8 k-points, 4 steps) on 16 vCPUs, summing to 9.8 min.", "r²SCAN+rVV10 single point, 7 runs: from 14 s (28 atoms, 9 k-points, cell with vacuum) to 1.9 min (84 atoms, 10 k-points, cell with vacuum) on 16 vCPUs, summing to 5.7 min.", "r²SCAN+rVV10 single point (28 atoms, 6 k-points, cell with vacuum): 42 s on 4 vCPUs (Intel Xeon).", "r²SCAN+rVV10 single point with band energies, 5 runs: from 13 s (28 atoms, 24 k-points, bands at 1 k-point) to 5.1 min (84 atoms, 10 k-points, bands at 15 k-points, cell with vacuum) on 16 vCPUs, summing to 9.8 min.", "HSE06 single point (28 atoms, 6 k-points): 14 s on 32 vCPUs (Intel Xeon).", "HSE06 single point, 3 runs (cell with vacuum): from 1.7 min (28 atoms, 6 k-points) to 6.7 min (56 atoms, 3 k-points) on 16 vCPUs (Intel Xeon), summing to 11 min.", "Together these used 13 vCPU-hours.", "These runs were for 3 cuts of its faces together."]}}